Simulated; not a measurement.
{"material": "amorphous Nb₇₈La₈Ta₈Si₆ oxide", "family": "optical oxide films and glasses", "design": {"base": "Nb", "second": "La", "second_percent": 8, "third": "Si", "third_percent": 6, "fourth": "Ta", "fourth_percent": 8}, "nominal_atomic_percent": {"La": 2.36, "Nb": 23.01, "O": 70.5, "Si": 1.77, "Ta": 2.36}, "method": "One cell of this glass, which learned potentials quenched from the melt and DFT then relaxed. One cell's values scatter about the glass's. Springs kept the hot anions from pairing. So fast a quench leaves more disorder than a real glass has, and the composition may really crystallise or unmix. VASP then calculated the cells in r²SCAN+rVV10 at one k-point, without spin. A learned potential proposes how the ions follow a strain or a field, and directions in which it slides are pinned. That can leave one cell's modulus a fifth too high. The moduli are Voigt's averages, an upper bound. Neighbours are counted within 1.32 times the cation's usual distance to its three nearest anions, and their means are over the cations. The mean bond length averages each kind of bond's median. The formation energy is from the elements' crystals and molecules, with no correction. The electrons' responses are plain r²SCAN's. The spectrum is of independent electrons on a finer mesh, with the empty bands raised by HSE06's shift. Tauc's line is fitted where α is 30,000 to 200,000 per cm, and no gap is given where it ends well below the cells' lowest transitions. The index is at 633 nm, from ε∞ in a finite field, with that spectrum's dispersion.", "check_against_measurements": {"summary": "Against measurements on dense films and bulk glasses of oxides and oxynitrides, this method's mean error, and its root-mean-square error in a change, were: density 1% low and 5% (45 cases); Young's modulus 18% low and 21% (29 cases); index 1% high and 3% (34 cases); dielectric constant κ 3% low and 37% (76 cases); Tauc gap 13% low and 23% (31 cases, and 1 with no value). Over amorphous materials of all sorts, they were 1% high and 2% for 50 bond lengths, and 1% high and 13% for 53 coordination numbers. No formation energy or thermal conductivity was compared.", "properties": {"density": {"bar": "met", "least_change_taken_as_resolved": "12%"}, "Young's modulus": {"bar": "missed, with an error in a change of 21% (23% among films), against a bar of 11% and 64% for predicting no change", "least_change_taken_as_resolved": "26%"}, "refractive index": {"bar": "missed, with an error in a change of 4.1% among films, against a bar of 3.5% and 19% for predicting no change", "least_change_taken_as_resolved": "7%"}, "dielectric constant κ": {"bar": "missed, with an error in a change of 37% (45% among films), against a bar of 15% and 90% for predicting no change", "least_change_taken_as_resolved": "57%"}, "Tauc gap": {"bar": "missed, with an error in a change of 23%, against a bar of 9% and 39% for predicting no change", "least_change_taken_as_resolved": "26%"}, "mean bond length": {"bar": "missed, with an error in a change of 2.7% among films, against a bar of 2% and 22% for predicting no change", "least_change_taken_as_resolved": "4%"}, "mean coordination number": {"bar": "missed, with an error in a change of 13% (15% among films), against a bar of 10% and 69% for predicting no change", "least_change_taken_as_resolved": "17%"}}}, "atoms_in_the_cell": {"La": 2, "Nb": 24, "O": 72, "Si": 2, "Ta": 2}, "density_g_per_cm3": 4.618, "youngs_modulus_gpa": 73.706, "mean_coordination": 5.6, "mean_bond_length_angstrom": 1.972, "formation_energy_ev_per_atom": -2.938, "static_dielectric_constant": 22.617, "refractive_index": 2.14, "tauc_gap_ev": 4.121, "bulk_modulus_gpa": 62.535, "shear_modulus_gpa": 28.271, "electronic_dielectric_constant": 4.351, "hse06_gap_between_levels_at_gamma_ev": 4.278, "failures": [], "structure_from_the_learned_potential": {"cubic_cell_side_angstrom": 11.391, "positions_angstrom": {"La": [[4.038, 2.913, 8.934], [9.995, 10.074, 5.472]], "Nb": [[9.854, 1.61, 7.071], [8.567, 6.537, 0.826], [4.682, 10.914, 3.615], [6.226, 7.989, 9.363], [5.887, 7.649, 2.839], [1.586, 0.423, 8.361], [3.513, 6.614, 7.342], [2.797, 0.498, 0.649], [7.469, 4.126, 3.097], [10.953, 10.415, 1.621], [10.356, 2.233, 3.466], [8.475, 1.057, 0.955], [7.25, 4.325, 7.03], [5.682, 10.915, 10.377], [3.123, 5.305, 3.836], [11.033, 5.458, 6.703], [0.658, 7.171, 0.153], [1.59, 2.515, 5.836], [1.508, 3.66, 0.85], [4.739, 3.716, 0.709], [8.96, 6.13, 9.092], [5.071, 10.806, 7.094], [0.811, 8.299, 7.991], [11.087, 5.457, 3.127]], "O": [[6.039, 3.45, 2.07], [2.667, 8.317, 7.802], [1.9, 4.179, 5.126], [5.617, 3.474, 10.577], [1.282, 6.273, 7.203], [9.169, 11.383, 7.304], [10.594, 1.963, 8.875], [7.509, 7.775, 1.75], [9.149, 10.663, 0.94], [1.105, 10.899, 0.721], [9.986, 6.756, 10.847], [7.171, 5.027, 8.685], [2.895, 3.825, 10.996], [0.371, 0.82, 6.742], [7.015, 5.873, 6.007], [9.429, 4.05, 3.65], [6.5, 9.701, 6.603], [7.533, 6.761, 10.491], [0.543, 5.475, 0.993], [5.473, 1.193, 3.771], [0.98, 7.416, 9.804], [2.051, 2.337, 7.766], [1.396, 6.178, 3.396], [8.239, 4.808, 1.2], [3.521, 6.267, 5.564], [9.169, 5.257, 7.25], [11.21, 3.584, 6.614], [3.112, 11.168, 7.638], [4.207, 10.38, 5.341], [0.158, 8.752, 6.355], [9.631, 1.402, 5.016], [0.158, 3.672, 2.575], [9.622, 4.404, 9.668], [4.109, 10.583, 11.225], [9.942, 6.629, 2.277], [10.488, 1.087, 1.965], [9.126, 2.154, 11.005], [5.369, 0.713, 8.986], [3.344, 1.905, 5.474], [4.877, 8.166, 1.274], [11.036, 10.168, 3.391], [1.719, 1.907, 1.398], [3.283, 11.053, 2.403], [5.313, 7.368, 7.588], [5.907, 9.715, 2.985], [6.814, 0.561, 0.234], [10.72, 5.981, 4.978], [4.44, 3.982, 4.336], [7.775, 7.628, 8.152], [11.23, 8.624, 0.984], [4.648, 7.352, 10.191], [4.178, 1.782, 0.677], [8.268, 2.057, 2.509], [6.886, 9.372, 10.488], [0.15, 3.211, 10.971], [2.541, 7.245, 0.531], [8.586, 8.273, 5.415], [5.831, 7.902, 4.713], [2.269, 0.918, 10.071], [6.985, 3.335, 4.791], [0.631, 1.846, 4.302], [6.87, 5.831, 3.265], [0.694, 10.113, 8.695], [3.574, 5.124, 8.34], [2.931, 4.255, 2.164], [8.361, 2.742, 7.203], [5.24, 9.661, 8.794], [5.496, 3.48, 6.952], [4.746, 5.631, 0.66], [10.482, 6.972, 8.187], [4.299, 6.545, 3.101], [5.738, 0.969, 6.429]], "Si": [[4.139, 7.086, 0.333], [10.227, 2.965, 10.091]], "Ta": [[7.011, 7.81, 6.185], [5.208, 2.519, 5.208]]}}, "structure_relaxed_by_dft": {"cubic_cell_side_angstrom": 11.361, "positions_angstrom": {"La": [[4.011, 2.887, 8.93], [10.01, 10.021, 5.403]], "Nb": [[9.845, 1.578, 7.012], [8.53, 6.539, 0.824], [4.632, 10.878, 3.672], [6.174, 7.96, 9.334], [5.892, 7.648, 2.853], [1.535, 0.469, 8.392], [3.461, 6.589, 7.336], [2.799, 0.468, 0.711], [7.465, 4.126, 3.117], [10.875, 10.391, 1.493], [10.331, 2.237, 3.42], [8.455, 1.129, 0.88], [7.25, 4.309, 7.027], [5.664, 10.876, 10.394], [3.132, 5.282, 3.824], [11.012, 5.412, 6.68], [0.666, 7.131, 0.122], [1.57, 2.495, 5.801], [1.503, 3.615, 0.854], [4.731, 3.699, 0.739], [8.962, 6.126, 9.062], [5.023, 10.778, 7.141], [0.795, 8.311, 7.984], [11.085, 5.47, 3.107]], "O": [[6.015, 3.461, 2.124], [2.651, 8.32, 7.79], [1.865, 4.177, 5.103], [5.616, 3.462, 10.575], [1.278, 6.228, 7.228], [9.156, 11.312, 7.233], [10.645, 1.869, 8.834], [7.525, 7.798, 1.775], [9.132, 10.71, 0.712], [1.086, 10.875, 0.658], [9.953, 6.681, 10.795], [7.209, 4.999, 8.701], [2.904, 3.792, 10.98], [0.378, 0.809, 6.665], [6.933, 5.857, 6.019], [9.435, 4.055, 3.654], [6.464, 9.654, 6.68], [7.515, 6.757, 10.476], [0.575, 5.431, 0.962], [5.445, 1.181, 3.783], [1.023, 7.294, 9.745], [1.995, 2.353, 7.758], [1.425, 6.191, 3.348], [8.225, 4.807, 1.213], [3.493, 6.256, 5.56], [9.14, 5.296, 7.156], [11.149, 3.528, 6.566], [3.064, 11.167, 7.668], [4.163, 10.325, 5.393], [0.208, 8.702, 6.309], [9.601, 1.406, 4.971], [0.175, 3.669, 2.566], [9.742, 4.391, 9.491], [4.095, 10.53, 11.254], [9.982, 6.646, 2.216], [10.433, 1.091, 1.911], [9.067, 2.234, 10.889], [5.348, 0.689, 8.972], [3.343, 1.902, 5.502], [4.898, 8.155, 1.28], [10.907, 10.099, 3.265], [1.704, 1.871, 1.452], [3.218, 11.011, 2.46], [5.279, 7.351, 7.589], [5.87, 9.725, 2.997], [6.778, 0.619, 0.233], [10.74, 5.966, 4.955], [4.434, 3.967, 4.374], [7.745, 7.596, 8.14], [11.142, 8.615, 0.831], [4.62, 7.297, 10.178], [4.164, 1.765, 0.723], [8.268, 2.13, 2.462], [6.862, 9.353, 10.467], [0.17, 3.148, 10.935], [2.526, 7.29, 0.567], [8.553, 8.255, 5.409], [5.784, 7.916, 4.717], [2.259, 0.938, 10.074], [6.998, 3.328, 4.825], [0.643, 1.827, 4.251], [6.884, 5.842, 3.288], [0.631, 10.107, 8.687], [3.563, 5.098, 8.329], [2.941, 4.209, 2.182], [8.391, 2.75, 7.217], [5.142, 9.616, 8.837], [5.502, 3.439, 6.981], [4.703, 5.613, 0.693], [10.443, 7.0, 8.152], [4.32, 6.514, 3.104], [5.75, 0.932, 6.419]], "Si": [[4.119, 7.078, 0.363], [10.253, 2.942, 9.992]], "Ta": [[6.971, 7.795, 6.189], [5.218, 2.497, 5.235]]}}, "run_times": ["melt and quench on the learned potential PET-MAD-S 1.6 (with VASP's single points, to correct its pressure), 6 runs (99 to 102 atoms): 3,973 to 7,757 s each on 4 vCPUs (AMD EPYC, Intel Xeon).", "r²SCAN+rVV10 relaxation in VASP, 6 runs (99 to 102 atoms): 760 to 2,046 s each on 16 vCPUs (AMD EPYC, Intel Xeon).", "r²SCAN response to a field in VASP, 4 runs (99 to 102 atoms): 2,176 to 4,340 s each on 16 vCPUs (AMD EPYC, Intel Xeon).", "r²SCAN response to a field in VASP (again, by damped steps, as the Born charges had missed their sum rule), 4 runs (99 to 102 atoms): 5,852 to 8,224 s each on 16 vCPUs (AMD EPYC).", "r²SCAN+rVV10 force constants in VASP, 4 runs (99 to 102 atoms): 646 to 1,356 s each on 16 vCPUs (AMD EPYC, Intel Xeon).", "r²SCAN+rVV10 elastic constants in VASP, 6 runs (99 to 102 atoms): 994 to 2,352 s each on 16 vCPUs (AMD EPYC, Intel Xeon).", "HSE06 levels in VASP, 4 runs (99 to 102 atoms): 285 to 461 s each on 16 vCPUs (AMD EPYC, Intel Xeon).", "r²SCAN optical spectrum in VASP, 4 runs (99 to 102 atoms): 852 to 1,741 s each on 16 vCPUs (AMD EPYC, Intel Xeon)."]}